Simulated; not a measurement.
{"material": "amorphous Ge₄₈Sb₁₄Te₃₈", "family": "selector and phase-change alloys", "design": {"base": "Ge", "second": "Te", "second_percent": 38, "third": "Sb", "third_percent": 14, "fourth": null, "fourth_percent": 0}, "nominal_atomic_percent": {"Ge": 48.0, "Sb": 14.0, "Te": 38.0}, "method": "One cell of this glass, which learned potentials quenched from the melt and DFT then relaxed. One cell's values scatter about the glass's. The melts were cooled under a load, which was chosen to bring six trial glasses near their measured densities. So fast a quench leaves more disorder than a real glass has, and the composition may really crystallise or unmix. The cells were relaxed in r²SCAN+rVV10 at one k-point, without spin, first by VASP and then more tightly by our DFT code, which moved this cell's atoms by up to 0.02 Å. The density, the neighbours, the spectrum and HSE06's levels are our DFT code's, of the cells as it left them. The moduli, the formation energy and any dielectric constant are VASP's, of the cells as VASP had left them. A cell counts as relaxed if no force is over 0.15 eV/Å. A learned potential proposes how the ions follow a strain or a field, and directions in which it slides are pinned. That can leave one cell's modulus a fifth too high. The moduli are Voigt's averages, an upper bound. Neighbours are counted within 0.4 Å of the sum of their covalent radii but not across four-membered rings, and their means are over the atoms. The mean bond length averages each kind of bond's median. The formation energy is from the elements' crystals and molecules, whose runs had their own cutoff and k-meshes, with no correction. The electrons' responses are plain r²SCAN's. The spectrum is our DFT code's, of independent electrons on a 2×2×2 mesh, with the empty bands raised by HSE06's shift. Tauc's line is fitted where α is 100,000 to 400,000 per cm. The index is at 1550 nm, from that spectrum alone. The index leaves out the defects' absorption, below the Tauc gap or under 0.25 eV in r²SCAN. A nearly gapless cell's index can be a fifth from the others'. In plain r²SCAN this cell's gap is 0.37 eV at Γ, but 0.03 eV on the spectrum's mesh, so a gap at Γ overstates its band gap.", "check_against_measurements": {"summary": "Against measurements on chalcogenide films and glasses, this method's mean error, and its root-mean-square error in a change, were: density 3% low and 4% (32 cases, and 1 with no value); Young's modulus 14% low and 20% (32 cases); index 7% high and 11% (18 cases); dielectric constant κ 4% high and 24% (8 cases, and 2 with no value); Tauc gap 22% low and 29% (27 cases). Over amorphous materials of all sorts, they were 1% high and 2% for 50 bond lengths, and 1% high and 13% for 53 coordination numbers. Between like materials the Tauc gap did no better than predicting no change. There were too few cases to judge dielectric constant κ. No formation energy or thermal conductivity was compared. The check didn't have our DFT code's relaxation, spectra and levels, so the errors with those are untested.", "properties": {"density": {"bar": "met", "least_change_taken_as_resolved": "10%"}, "Young's modulus": {"bar": "missed, with an error in a change of 20%, against a bar of 13% and 44% for predicting no change", "least_change_taken_as_resolved": "22%"}, "refractive index": {"bar": "missed, with an error in a change of 11%, against a bar of 3.5% and 22% for predicting no change", "least_change_taken_as_resolved": "13%"}, "mean bond length": {"bar": "missed, with an error in a change of 2.7% among films, against a bar of 2% and 22% for predicting no change", "least_change_taken_as_resolved": "4%"}, "mean coordination number": {"bar": "missed, with an error in a change of 13% (15% among films), against a bar of 10% and 69% for predicting no change", "least_change_taken_as_resolved": "17%"}}, "failed": {"Tauc gap, between like materials": "an error in a change of 29%, against a bar of 9% and 24% for predicting no change"}}, "atoms_in_the_cell": {"Ge": 48, "Sb": 14, "Te": 38}, "density_g_per_cm3": 5.734, "youngs_modulus_gpa": null, "mean_coordination": 3.2, "mean_bond_length_angstrom": 2.668, "formation_energy_ev_per_atom": 0.095, "refractive_index": null, "bulk_modulus_gpa": null, "shear_modulus_gpa": null, "hse06_gap_between_levels_at_gamma_ev": 0.477, "failures": ["It gave no response to a field. As VASP had left it, its gap in r²SCAN is under 0.25 eV, which is too narrow for a finite field."], "structure_from_the_learned_potential": {"cubic_cell_side_angstrom": 14.369, "positions_angstrom": {"Ge": [[0.424, 7.62, 7.923], [9.463, 3.244, 6.931], [0.895, 7.34, 3.912], [11.588, 8.982, 4.292], [3.526, 7.484, 13.295], [10.165, 4.241, 14.001], [8.731, 12.364, 6.587], [2.029, 7.98, 6.045], [13.374, 0.348, 3.322], [2.737, 10.354, 6.471], [2.521, 13.821, 1.464], [7.66, 6.747, 1.505], [7.593, 0.795, 3.794], [8.622, 12.368, 12.962], [6.364, 2.999, 10.247], [12.418, 7.008, 7.278], [7.437, 1.253, 13.567], [3.894, 5.473, 8.536], [1.338, 3.039, 1.191], [5.869, 13.368, 4.467], [0.386, 3.859, 6.675], [8.566, 3.432, 9.276], [12.353, 0.538, 8.417], [6.825, 11.319, 5.437], [1.381, 11.341, 8.376], [3.842, 6.309, 6.221], [9.781, 1.995, 13.111], [10.057, 2.058, 10.647], [0.507, 14.068, 5.413], [9.598, 14.079, 5.019], [3.931, 8.675, 2.295], [11.24, 4.884, 8.109], [6.235, 8.13, 3.11], [1.426, 5.362, 2.384], [2.483, 12.461, 5.156], [11.817, 4.131, 1.604], [11.915, 13.695, 11.978], [14.357, 6.425, 0.533], [8.138, 4.332, 1.069], [4.267, 3.086, 9.0], [10.534, 8.666, 6.607], [9.786, 6.054, 12.34], [9.134, 4.827, 4.83], [10.91, 1.277, 6.475], [4.105, 11.013, 11.667], [6.096, 6.881, 5.271], [3.96, 2.136, 6.682], [10.511, 9.714, 11.823]], "Sb": [[10.381, 10.881, 8.159], [13.56, 12.481, 7.179], [0.96, 9.64, 2.43], [7.755, 7.684, 13.28], [0.54, 9.386, 9.967], [8.553, 9.431, 9.939], [10.261, 13.914, 9.892], [1.433, 12.699, 12.515], [11.804, 7.367, 0.54], [10.932, 14.308, 14.336], [6.929, 2.114, 6.108], [2.539, 4.007, 13.132], [9.295, 5.92, 9.71], [2.707, 4.139, 5.09]], "Te": [[3.26, 8.732, 10.441], [3.839, 6.047, 1.552], [2.953, 12.856, 9.839], [9.904, 6.84, 2.868], [6.326, 0.652, 11.3], [5.96, 3.011, 0.414], [14.207, 0.414, 11.435], [1.294, 5.43, 9.129], [3.984, 12.091, 2.949], [7.938, 10.086, 3.436], [2.474, 2.353, 10.759], [6.53, 4.477, 4.219], [9.312, 9.959, 14.174], [11.966, 7.522, 11.797], [12.639, 11.213, 11.861], [11.312, 12.988, 3.414], [7.603, 14.22, 8.021], [3.63, 14.139, 13.542], [5.326, 9.908, 7.075], [14.216, 4.831, 12.844], [12.841, 6.503, 4.65], [8.338, 7.052, 6.795], [7.178, 13.418, 0.568], [6.845, 11.458, 10.935], [13.848, 10.203, 5.411], [4.345, 13.744, 6.605], [5.887, 6.65, 9.801], [13.159, 1.836, 0.84], [2.712, 1.58, 2.944], [12.585, 2.499, 4.843], [4.944, 9.562, 14.353], [1.152, 8.646, 14.005], [0.248, 12.704, 1.071], [1.273, 1.384, 7.439], [12.415, 3.07, 9.766], [5.958, 4.913, 12.059], [9.654, 2.875, 2.729], [12.54, 9.849, 1.591]]}}, "structure_relaxed_by_dft": {"cubic_cell_side_angstrom": 14.273, "positions_angstrom": {"Ge": [[0.413, 7.583, 7.838], [9.478, 3.27, 6.935], [0.848, 7.314, 3.837], [11.503, 8.968, 4.2], [3.612, 7.359, 13.141], [10.129, 4.185, 13.875], [8.709, 12.27, 6.551], [1.988, 7.983, 5.966], [13.223, 0.421, 3.222], [2.724, 10.325, 6.455], [2.6, 13.793, 1.498], [7.599, 6.693, 1.446], [7.446, 0.848, 3.772], [8.499, 12.224, 12.748], [6.294, 2.967, 10.253], [12.296, 7.023, 7.304], [7.313, 1.142, 13.503], [3.857, 5.495, 8.545], [1.303, 2.996, 1.079], [5.848, 13.275, 4.546], [0.398, 3.915, 6.501], [8.492, 3.318, 9.24], [12.197, 0.419, 8.404], [6.799, 11.189, 5.451], [1.292, 11.281, 8.309], [3.837, 6.345, 6.229], [9.656, 1.9, 13.096], [9.945, 1.96, 10.638], [0.476, 13.995, 5.268], [9.472, 14.014, 4.948], [3.948, 8.685, 2.237], [11.277, 4.776, 8.089], [6.237, 8.116, 3.074], [1.504, 5.284, 2.403], [2.465, 12.37, 5.046], [11.771, 4.078, 1.574], [11.735, 13.536, 11.989], [14.267, 6.375, 0.611], [8.113, 4.29, 1.048], [4.221, 3.102, 8.979], [10.458, 8.665, 6.534], [9.714, 6.008, 12.236], [9.138, 4.864, 4.86], [10.787, 1.219, 6.466], [4.014, 10.952, 11.658], [6.078, 6.869, 5.231], [4.011, 2.127, 6.663], [10.505, 9.599, 11.586]], "Sb": [[10.404, 10.853, 8.098], [13.403, 12.45, 7.079], [0.969, 9.627, 2.312], [7.657, 7.678, 13.175], [0.525, 9.283, 9.885], [8.536, 9.302, 9.733], [10.077, 13.738, 9.873], [1.454, 12.553, 12.419], [11.766, 7.413, 0.451], [10.757, 14.105, 0.146], [6.84, 2.14, 6.122], [2.53, 4.198, 12.949], [9.281, 5.789, 9.637], [2.821, 4.124, 5.078]], "Te": [[3.273, 8.706, 10.313], [3.87, 6.07, 1.464], [2.86, 12.829, 9.752], [9.897, 6.846, 2.693], [6.219, 0.57, 11.211], [5.909, 2.927, 0.501], [14.038, 0.347, 11.428], [1.206, 5.353, 9.012], [4.083, 11.991, 2.945], [7.995, 10.029, 3.44], [2.383, 2.393, 10.715], [6.523, 4.455, 4.226], [9.346, 9.886, 13.969], [11.933, 7.404, 11.56], [12.609, 11.129, 11.7], [11.343, 12.816, 3.597], [7.436, 14.061, 7.993], [3.501, 14.217, 13.409], [5.288, 9.877, 7.166], [14.008, 4.699, 12.877], [12.736, 6.44, 4.665], [8.198, 7.085, 6.866], [7.088, 13.164, 0.543], [6.697, 11.205, 10.905], [13.797, 10.168, 5.312], [4.262, 13.61, 6.617], [5.92, 6.557, 9.808], [12.928, 1.746, 0.651], [2.774, 1.631, 2.968], [12.442, 2.499, 4.799], [4.957, 9.587, 14.202], [1.206, 8.525, 13.808], [0.314, 12.65, 1.147], [1.213, 1.425, 7.279], [12.341, 2.939, 9.838], [5.979, 4.86, 12.126], [9.617, 2.915, 2.797], [12.482, 9.91, 1.465]]}}, "structure_as_vasp_had_left_it": {"cubic_cell_side_angstrom": 14.293, "positions_angstrom": {"Ge": [[0.414, 7.591, 7.859], [9.503, 3.278, 6.944], [0.847, 7.325, 3.846], [11.517, 8.974, 4.2], [3.61, 7.375, 13.158], [10.139, 4.191, 13.893], [8.722, 12.289, 6.558], [1.985, 7.994, 5.98], [13.255, 0.409, 3.212], [2.728, 10.336, 6.468], [2.603, 13.808, 1.498], [7.608, 6.705, 1.452], [7.464, 0.851, 3.766], [8.516, 12.252, 12.765], [6.302, 2.974, 10.273], [12.314, 7.038, 7.32], [7.324, 1.147, 13.522], [3.858, 5.5, 8.559], [1.306, 3.003, 1.068], [5.857, 13.294, 4.544], [0.381, 3.905, 6.514], [8.503, 3.324, 9.251], [12.224, 0.417, 8.414], [6.81, 11.206, 5.454], [1.294, 11.294, 8.327], [3.833, 6.349, 6.239], [9.671, 1.902, 13.112], [9.96, 1.965, 10.651], [0.477, 14.011, 5.277], [9.488, 14.034, 4.953], [3.951, 8.703, 2.242], [11.296, 4.788, 8.107], [6.243, 8.129, 3.084], [1.505, 5.291, 2.408], [2.468, 12.383, 5.056], [11.786, 4.088, 1.577], [11.754, 13.557, 12.003], [14.291, 6.393, 0.614], [8.119, 4.297, 1.049], [4.23, 3.104, 8.99], [10.475, 8.685, 6.545], [9.722, 6.017, 12.254], [9.142, 4.876, 4.863], [10.812, 1.222, 6.471], [4.017, 10.961, 11.676], [6.077, 6.881, 5.243], [4.024, 2.129, 6.669], [10.517, 9.613, 11.603]], "Sb": [[10.425, 10.879, 8.114], [13.418, 12.463, 7.093], [0.959, 9.648, 2.33], [7.666, 7.695, 13.194], [0.527, 9.293, 9.912], [8.543, 9.317, 9.743], [10.093, 13.755, 9.884], [1.456, 12.562, 12.439], [11.778, 7.417, 0.451], [10.77, 14.12, 0.146], [6.855, 2.151, 6.122], [2.541, 4.204, 12.965], [9.286, 5.805, 9.648], [2.812, 4.121, 5.088]], "Te": [[3.283, 8.706, 10.328], [3.873, 6.077, 1.465], [2.866, 12.846, 9.768], [9.909, 6.847, 2.705], [6.231, 0.57, 11.227], [5.91, 2.935, 0.495], [14.062, 0.35, 11.447], [1.2, 5.354, 9.029], [4.084, 12.001, 2.946], [8.015, 10.038, 3.448], [2.384, 2.394, 10.726], [6.52, 4.464, 4.224], [9.363, 9.907, 13.994], [11.951, 7.415, 11.589], [12.63, 11.146, 11.707], [11.354, 12.831, 3.586], [7.452, 14.088, 8.0], [3.512, 14.231, 13.427], [5.3, 9.879, 7.168], [14.034, 4.709, 12.9], [12.753, 6.44, 4.68], [8.213, 7.087, 6.87], [7.099, 13.187, 0.547], [6.703, 11.224, 10.922], [13.816, 10.18, 5.316], [4.273, 13.627, 6.625], [5.934, 6.568, 9.817], [12.949, 1.756, 0.642], [2.768, 1.632, 2.969], [12.467, 2.496, 4.795], [4.972, 9.599, 14.22], [1.207, 8.551, 13.832], [0.313, 12.665, 1.149], [1.216, 1.419, 7.296], [12.363, 2.942, 9.857], [5.985, 4.878, 12.146], [9.627, 2.916, 2.796], [12.492, 9.925, 1.467]]}}, "electronic_dielectric_constant": null, "notes_on_the_results": {"why_null": "Values of refractive_index that aren't known to be sound are left out. Values of youngs_modulus_gpa, bulk_modulus_gpa and shear_modulus_gpa that aren't known to be sound are left out."}, "run_times": ["melt and quench on a learned NEP in LAMMPS, and an anneal on PET-MAD-S 1.6, 6 runs (100 atoms): 1,062 to 1,123 s each on 4 vCPUs (AMD EPYC).", "r²SCAN+rVV10 relaxation in our DFT code, 6 runs (100 atoms): 51 to 134 s each on 8 vCPUs (AMD EPYC).", "r²SCAN optical spectrum and HSE06 levels in our DFT code, 6 runs (100 atoms): 106 to 222 s each on 16 vCPUs (AMD EPYC, Intel Xeon)."]}